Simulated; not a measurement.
{"material": "amorphous Zr₄₃Si₂₉Y₂₈ oxide", "nominal_atomic_percent": {"O": 65.03, "Si": 10.14, "Y": 9.79, "Zr": 15.03}, "how_its_cells_were_made": "The learned potential PET-MAD-S 1.6 cooled 6 melts of about 101 atoms (starting temperature 3900 to 4400 K) at 86 to 98 K/ps, with its pressure corrected to DFT's, to 45% of their starting temperature, and then to 300 K in a few ps. VASP, in r²SCAN+rVV10 without spin, then relaxed each glass's atoms and volume at 0 K. Springs kept the hot anions from pairing. So fast a quench leaves more disorder than a real glass has, and the composition may really crystallise or unmix.", "cell": "Number 4 of 6. One cell's values scatter about the glass's.", "atoms_in_the_cell": {"O": 65, "Si": 10, "Y": 10, "Zr": 15}, "structure": {"method": "A learned potential's quench, last relaxed in r²SCAN+rVV10 by our DFT code.", "cubic_cell_side_angstrom": 10.989, "positions_angstrom": {"O": [[2.71, 4.64, 10.05], [10.21, 10.72, 2.17], [7.71, 10.13, 6.08], [7.87, 8.5, 4.04], [6.31, 6.38, 1.34], [2.64, 0.13, 1.04], [0.84, 4.81, 0.78], [2.54, 1.92, 9.53], [4.82, 0.72, 7.44], [7.95, 5.49, 4.87], [10.58, 6.23, 4.58], [2.51, 6.91, 3.07], [0.76, 4.15, 6.52], [10.54, 7.12, 10.56], [6.34, 3.9, 6.31], [8.32, 5.56, 10.86], [2.1, 2.56, 0.9], [0.3, 1.48, 3.61], [1.51, 10.38, 6.79], [0.77, 8.0, 7.9], [6.33, 3.36, 3.12], [2.81, 5.61, 7.27], [10.76, 9.55, 10.9], [4.52, 7.13, 10.25], [9.12, 3.92, 6.59], [7.26, 3.71, 9.02], [6.61, 10.25, 1.65], [3.36, 3.95, 5.17], [8.82, 0.43, 0.05], [8.71, 8.56, 0.99], [7.39, 1.51, 6.56], [6.84, 1.08, 9.31], [9.58, 3.43, 0.34], [10.68, 1.95, 6.21], [4.77, 9.85, 10.72], [2.49, 9.39, 2.97], [8.61, 1.34, 3.48], [7.51, 8.29, 9.47], [8.65, 6.43, 2.59], [10.2, 10.59, 4.92], [0.21, 8.03, 2.04], [6.08, 6.09, 7.66], [4.35, 3.54, 7.98], [6.04, 1.08, 4.29], [0.09, 3.89, 8.78], [7.17, 2.48, 0.8], [9.39, 10.25, 8.27], [9.32, 4.11, 3.27], [3.52, 4.52, 1.59], [2.22, 2.1, 7.04], [5.85, 8.67, 5.61], [2.55, 8.11, 0.76], [9.16, 5.93, 8.48], [2.2, 10.58, 9.73], [0.34, 1.1, 0.11], [8.31, 7.61, 6.59], [2.13, 8.17, 5.55], [2.79, 1.47, 4.25], [3.93, 10.21, 5.11], [5.01, 8.39, 2.64], [3.29, 8.97, 7.89], [9.53, 2.05, 8.32], [4.8, 1.21, 2.0], [1.26, 4.03, 3.66], [4.4, 6.41, 4.99]], "Si": [[7.5, 8.59, 5.6], [10.27, 8.21, 0.71], [10.41, 3.23, 7.33], [1.87, 8.77, 7.06], [1.81, 8.1, 2.22], [2.0, 1.06, 10.85], [9.27, 5.68, 3.9], [9.98, 0.49, 3.6], [10.28, 10.95, 0.55], [2.32, 4.14, 0.52]], "Y": [[4.07, 2.97, 3.26], [6.61, 6.4, 9.78], [0.04, 3.14, 2.05], [7.09, 10.14, 10.34], [1.66, 5.81, 5.07], [9.64, 8.12, 8.5], [7.73, 3.06, 4.86], [7.67, 4.52, 1.65], [1.71, 10.63, 4.58], [4.18, 6.56, 1.37]], "Zr": [[4.3, 10.31, 1.68], [4.61, 5.1, 6.52], [1.43, 2.69, 5.12], [2.85, 0.51, 7.99], [6.79, 1.25, 2.31], [7.91, 5.53, 6.94], [9.23, 0.46, 6.83], [3.33, 8.71, 9.91], [8.35, 2.28, 10.04], [4.06, 8.25, 4.5], [7.27, 8.0, 2.26], [10.14, 5.13, 10.23], [2.28, 3.89, 8.22], [5.76, 10.91, 5.8], [6.08, 2.49, 7.91]]}}, "density": {"method": "The volume that VASP's r²SCAN+rVV10 gave after the learned potential's quench.", "known_error": "It was 4% from the measured density (root mean square) in 45 oxide glasses and dense films.", "g_per_cm3": 4.48}, "thermal_conductivity": {"method": "Calculated by the harmonic theory of Allen and Feldman, in r²SCAN+rVV10 without spin, by our plane-wave PAW DFT code. That relaxed the cell's atoms again at its volume, to 0.003 eV/Å, and found its force constants by perturbation theory, at 500 eV and Γ. They were interpolated to 4×4×4 wavevectors, with the long-ranged forces of the Born charges. A mode's diffusivity sums its couplings to the others by the heat flux, and we gave that sum's delta function a Gaussian's standard deviation of 1.2 meV, which is four spacings of the lower half of the modes. The modes have Bose–Einstein statistics, and the structure is frozen at every temperature. Anharmonicity, the long free paths of sound waves, any electrons' heat and a film's interfaces are left out.", "known_error": "It usually reads low, and it failed its check on films. For about 55 bulk oxide glasses at room temperature, it gave a median 0.8 of the measured value, and 0.65 to 1.1 for eight in ten. About a quarter of those were measured as diffusivities, which we multiplied by our own heat capacities. For 19 oxide and nitride films the median was 0.8 too, but that range was 0.5 to 1.6, and it predicted the changes between one laboratory's films no better than assuming none. In–Zn and In–Ga–Zn oxides read 0.45 to 0.75, and no oxide of Hf or Zr could be checked. Other temperatures are nearly unchecked, and the cold values can be much lower still, as Si₃N₄'s was at 100 K.", "at_300_k_w_per_m_k": 0.83, "along_x_y_and_z_at_300_k_w_per_m_k": [0.812, 0.82, 0.858], "by_temperature_w_per_m_k": {"100 K": 0.431, "150 K": 0.59, "200 K": 0.7, "250 K": 0.776, "300 K": 0.83, "400 K": 0.897, "500 K": 0.935, "600 K": 0.958}}, "dielectric_response": {"method": "Perturbation theory in r²SCAN+rVV10 by our DFT code, on a shifted 2×2×2 mesh, with the ions' part from the harmonic modes at Γ. One soft mode can dominate that part in a cell.", "known_error": "These weren't themselves checked against measurements. In 356 oxide cells both constants were a median 2% above those of a method in VASP, whose static constant erred by about 25% against measured oxides. That one was 1.6 to 1.8 times too high for five of nine films with much La or Zr, and only 0.4 to 0.6 of the four highest measured constants, those of Nb₂O₅, SrTa₂O₆, LaLuO₃ and a bismuth borate.", "electronic_dielectric_constant": 3.66, "static_dielectric_constant": 14.2, "mean_born_charges_e": {"O": -2.22, "Si": 3.51, "Y": 3.79, "Zr": 4.75}}, "run_times": ["r²SCAN+rVV10 relaxation, perturbation theory with a field and Allen–Feldman sums in our DFT code (100 atoms): 471 s on 16 vCPUs (AMD EPYC)."]}